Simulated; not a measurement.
{"formula": "CoSnF6·6H2O", "space_group": "P-1", "property": "magnetic ground state among collinear orders", "method": {"name": "r²SCAN+U+rVV10 (U = 2.3 eV on Co)", "program": "dft", "known_error": "On oxides and halides with a U in our tests, it told rightly whether a magnet has a net moment or is an antiferromagnet in 158 of 184, missed measured ordered moments by 0.3 μB on average, and gave an order to 10 of 11 that really have none. Its competing phases and elements may have used any of our builds. Put on one zero, their energies agreed within 0.13 meV per atom in nine of ten, but about one magnetic run in fifty ended in another state."}, "notes": ["The moments are spins alone, and a site's is that within a sphere whose radius is about 0.4 of its atom's shortest bond.", "The values with spin–orbit coupling rest on a further run, with no atom moved and the spins started along c. All the others leave it out.", "In our tests on oxides, the gap in r²SCAN with a U missed measured ones by 0.5 eV on average, and was about as often too wide as too narrow.", "With a U, an order of the d orbitals can distort a crystal far more than it really does."], "caution": "Some of these results are doubtful; see the notes after them.", "structure": {"cell": {"a": 6.407, "b": 6.476, "c": 6.582, "alpha": 96.93, "beta": 95.45, "gamma": 95.29}, "sites": [["Co", "1a", 0, 0, 0], ["Sn", "1h", 0.5, 0.5, 0.5], ["O", "2i", 0.0537, 0.8994, 0.6993], ["O", "2i", 0.1138, 0.2974, 0.9481], ["O", "2i", 0.3036, 0.9356, 0.1], ["H", "2i", 0.0534, 0.1775, 0.4037], ["H", "2i", 0.1682, 0.3147, 0.8175], ["H", "2i", 0.1854, 0.8383, 0.6835], ["H", "2i", 0.189, 0.4029, 0.0538], ["H", "2i", 0.3134, 0.8139, 0.1723], ["H", "2i", 0.4081, 0.0461, 0.1699], ["F", "2i", 0.2498, 0.3373, 0.5757], ["F", "2i", 0.3275, 0.573, 0.2597], ["F", "2i", 0.4303, 0.7521, 0.6684]], "relaxed_in": "r²SCAN+U+rVV10 (U = 2.3 eV on Co)", "starting_structure": "a calculated one from the Materials Project"}, "values": {"magnetic_order": "ferromagnetic", "kind_of_order_is_decided_in_this_method": false, "net_moment_μB_per_formula_unit": 3.0, "magnetisation_T": 0.13, "site_moments_μB": {"Co": 2.65}, "with_spin_orbit": {"sizes_of_spin_moments_μB": {"Co": 2.65}, "net_spin_moment_μB_per_formula_unit": 3.0}, "without_it_on_the_same_k_points": {"sizes_of_spin_moments_μB": {"Co": 2.65}, "net_spin_moment_μB_per_formula_unit": 3.0}}, "ground_state": {"method": "r²SCAN+U+rVV10", "program": "dft", "energy_above_hull_meV_per_atom": 0}, "notes_on_the_results": {"notes": ["The lowest orders that were compared lie within 1 meV per magnetic atom of each other, so in this method the crystal would order only below about 10 K, if at all, unless other pairs of spins couple more strongly.", "The crystal's relaxation began in space group R-3 with 26 atoms in the primitive cell, and didn't keep that symmetry.", "The magnetic order is undecided, since the lowest states are too close to rank with confidence. One of them has opposed spins and no net moment, and the values are for another.", "This is the lowest state found from nine collinear starts. With the full k-points, and relaxed only where that promised a gain, the best other state, in which the share of Co–Co pairs that are opposed is none at 6.41 Å, none at 6.48 Å and all at 6.58 Å, lies within 0.1 meV per Co of it.", "The electrons with a U may settle in several states, and this is the lowest that a search found in this cell. The orbitals with a U have less symmetry than the starting structure, and the atoms were free to follow. A run that starts from free atoms' orbitals, with high parallel spins, ends instead in a metal. That lies 38 meV per atom above the lowest state that a search of the orbitals finds, with both on a starting guess that a learned potential had relaxed and DFT hadn't."]}}